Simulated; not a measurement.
{"formula": "Zr3NbRu4", "space_group": "Pmmm", "property": "optical response and colour of a metal", "method": {"name": "r²SCAN", "program": "dft", "known_error": "In our tests on 21 metals, its reflectance near 633 nm missed the measured one by 4 percentage points in the median, but by 19 to 28 in copper, TiN and AuAl₂, and in an earlier test by 38 in VN."}, "notes": ["The spectrum is that of independent particles, without local fields or spin–orbit coupling. The free electrons' damping isn't calculated, but taken as 0.1 eV. The transitions between bands are smeared by 0.1 eV, and their lifetimes, which would smooth peaks and dips, are left out.", "A reflectance is a flat surface's at normal incidence, and the colour is that of its mirror reflection in daylight. They and ε are means over polarisations. The film is free-standing and has that mean ε, and the sunlight is AM1.5G. The sphere is far smaller than the wavelength, and a value for a range is a mean over photon energy. The dip is the lowest clear local minimum from 390 to 750 nm, and its place is only rough.", "The lowest plasmon is taken as the first energy at which ε₁ rises through zero with an ε₂ under 2, or under 5 if that zero is sharp. The strongest peak of energy loss can lie far higher. Over 8 eV ε₁ often grazes zero, so the plasmon can be many eV wide, and another zero could have counted. Its energy hasn't been tested against measurement."], "values": {"unscreened_plasma_energy_of_free_electrons_eV": 4.44, "least_unscreened_plasma_energy_over_polarisations_eV": 3.52, "polarisation_of_plasmon_and_onset": "along a", "lowest_plasmon_eV": 11.6, "interband_onset_eV": null, "reflectance_percent": {"450 nm": 53, "550 nm": 53, "633 nm": 54, "650 nm": 54}, "permittivity_at_633_nm": {"ε1": 8.0, "ε2": 26}, "dip_in_reflectance": {"wavelength_nm": 430, "reflectance_percent": 52}, "interband_ε2": {"0.5 eV": 73, "0.75 eV": 44, "1 eV": 30, "1.25 eV": 27, "1.5 eV": 24, "2 eV": 25, "3 eV": 23, "5 eV": 15}, "colour_CIELAB": {"L*": 78, "a*": 1, "b*": 0, "C*": 1}, "sunlight_absorbed_by_an_opaque_piece_percent": 43, "daylight_through_a_10_nm_film_percent": 18, "width_of_hyperbolic_range_eV": 0.0, "absorption_of_a_small_sphere_in_water_um2_per_um3": {"400 to 700 nm": 9.3, "700 to 1350 nm": 4.7}, "mean_interband_ε2_from_800_to_2500_nm": 37}, "structure": {"cell": {"a": 3.234, "b": 4.576, "c": 9.129}, "sites": [["Zr", "1a", 0, 0, 0], ["Zr", "2r", 0, 0.5, 0.2537], ["Nb", "1c", 0, 0, 0.5], ["Ru", "1f", 0.5, 0.5, 0], ["Ru", "1h", 0.5, 0.5, 0.5], ["Ru", "2s", 0.5, 0, 0.2568]], "relaxed_in": "r²SCAN", "starting_structure": "a calculated one from the Alexandria database"}, "ground_state": {"method": "r²SCAN", "program": "dft", "energy_above_hull_meV_per_atom": 28, "magnetic_order": "none"}, "notes_on_the_results": {"notes": ["The free electrons' plasma energy is 4.44 eV (4.9 along a, 4.8 along b and 3.5 along c). The plasmon is given for light polarised along a, where the crystal conducts best. That polarisation's ε₁ first rises through zero at 1.11 eV, but with an ε₂ of 29 that is too damped to count as a plasmon. The lowest zero that is sharp, or has little loss, is the plasmon at 11.60 eV.", "For light polarised along a, the ε₂ of the transitions between bands is already over 1 at 0.3 eV, the lowest energy that is looked at, so no onset is given. A clear window, in which it stays under 1 just above the plasmon, is looked for only where the plasmon lies under 5 eV.", "The absorption of a small sphere of it in water has no strong, clear peak between 0.5 and 5 eV, but rises to 35 μm² per μm³ by 5 eV. The sphere's plasmon needs ε₁ near −3.5 and a small ε₂.", "From 1.09 eV to 1.15 eV, ε₁ is negative for one polarisation and positive for another. But to count as hyperbolic it has to be larger in size than ε₂ in both, and no such range is 0.05 eV wide. Within that stretch it comes nearest at 1.12 eV, where ε is 0.19 + 29i along a, 1.2 + 29i along b and −1.1 + 31i along c."]}, "run_times": {"this_property": ["r²SCAN single point with independent-particle optics (8 atoms, 420 k-points, 210-point k-mesh for the optics, 141 bands, k·p interpolation between the k-points): 1.8 min on 4 vCPUs (AMD EPYC)."]}}